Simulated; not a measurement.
{"formula": "Ti2CuIn", "space_group": "I4/mmm", "property": "electric field gradients and quadrupole couplings", "method": {"name": "r²SCAN", "program": "dft", "known_error": "In our tests on 74 crystals, none a known magnet or with a U, 83 quadrupole couplings lay typically 10% from the measured ones, but small ones can be far off, and in four salts with nearly degenerate d orbitals Fe's Mössbauer splittings were mostly 1.6 to 3 times too large."}, "notes": ["The gradients are for atoms at rest. Vzz is the tensor's principal value of largest size. A coupling is the size of eQVzz/h, for the isotope's tabulated quadrupole moment Q (Stone, IAEA, INDC(NDS)-0833, 2021). A site's number counts its element's sites in the structure's order.", "Spin–orbit coupling is left out, which can move the gradients at and beside In. In our tests it moved some heavy elements' by next to nothing, and Bi's in Bi₂Se₃ by over half.", "The gradients are those of the magnetic state, whose order, uneven filling of the orbitals or slight distortion can give a site a gradient or an asymmetry that the structure's symmetry forbids. Where it makes a site's atoms differ, the largest is given. An NQR line leaves out the hyperfine field of that order, which would split it.", "The remaining notes are on the crystal's structure and ground state.", "r²SCAN can give a metal moments that are too large, or that the real one lacks, and can choose the wrong order."], "caution": "Some of these results are doubtful; see the notes after them.", "values": {"sites": {"Ti1": {"Vzz_1e21_V_per_m2": -6.1, "asymmetry": 0.07, "isotope": "49Ti", "quadrupole_coupling_size_MHz": 36.4, "highest_NQR_line_MHz": 7.8}, "Ti2": {"Vzz_1e21_V_per_m2": -2.03, "asymmetry": 0.0, "isotope": "49Ti", "quadrupole_coupling_size_MHz": 12.2, "highest_NQR_line_MHz": 2.6}, "Cu": {"Vzz_1e21_V_per_m2": -0.23, "asymmetry": 0.0, "Vzz_axis": "along c", "isotope": "63Cu", "quadrupole_coupling_size_MHz": 1.24, "highest_NQR_line_MHz": 0.619}, "In": {"Vzz_1e21_V_per_m2": 0.83, "asymmetry": 0.0, "isotope": "115In", "quadrupole_coupling_size_MHz": 15.5, "highest_NQR_line_MHz": 2.58}}}, "structure": {"cell": {"a": 4.311, "c": 14.319}, "sites": [["Ti", "4c", 0, 0.5, 0], ["Ti", "4e", 0, 0, 0.1329], ["Cu", "4d", 0, 0.5, 0.25], ["In", "4e", 0, 0, 0.3602]], "relaxed_in": "r²SCAN", "starting_structure": "a calculated one from the Alexandria database"}, "ground_state": {"method": "r²SCAN", "program": "dft", "energy_above_hull_meV_per_atom": 37, "magnetic_order": "antiferromagnetic"}, "notes_on_the_results": {"notes": ["At Cu, a coarser mesh of k-points changes the gradient by 5%.", "By Löwdin's projections, Cu's d orbitals hold 9.72 electrons, and dxy + dx²−y² − (dxz + dyz)/2 − dz² is +0.01, with z along the axis of Vzz. These counts move charge from anions to cations, so they compare only between sites with like neighbours, and to about 0.03 electron. A positive imbalance makes Vzz more positive, but uneven p orbitals, which aren't counted, often outweigh it.", "At Ti1, Ti2 and In, a coarser mesh of k-points may change the gradient by up to a quarter, or by 0.04 × 10²¹ V/m² where it is small."]}, "run_times": {"this_property": ["r²SCAN single point with electric field gradients, 2 runs (16 atoms, spin-polarised): 26 s (324 k-points) and 40 s (726 k-points) on 16 vCPUs (AMD EPYC).", "r²SCAN single point (16 atoms, 392 k-points, spin-polarised): 35 s on 16 vCPUs (AMD EPYC).", "Together these used 27 vCPU-minutes."]}}